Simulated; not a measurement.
{"series": "Wet etching by H₂O₂, keeping its O–O bond, with 3 further water molecules: [M(OH)₃–NH₂]⁻", "what_changes": "the element M", "about": "These values are gathered from the members' own records, and the series may have further members that aren't given here. A pair of members is compared in the methods that have both. The methods disagree on it if two put it in opposite orders, each by more than any stated margin, and it's otherwise too close to tell if one is within that margin. Signs are counted likewise. A percentage is null where the mean size is within the margin. Agreement between methods doesn't show that they're right.", "quantities": [{"quantity": "the free-energy barrier at 25 °C, in kJ/mol, as the largest rise from the separate reactants, their complex or an intermediate", "methods_and_checks": ["Each cluster is a free molecule, whose name gives the bond that breaks after a dash, or as atoms 1 and 2 of its SMILES, and one step's rate isn't a film's etch rate. The functionals' values are def2-TZVPD single points by PySCF 2.15.1, in SMD water unless another continuum is named, on B3LYP-D4's structures, which a learned potential proposed, and with B3LYP-D4's vibrations. Any CCSD(T) is Psi4 1.11's DLPNO, with MP2's correction to the basis limit and ωB97M-V's solvation. The separate reactants are the cluster alone, and the etchant with its waters, each at 1 mol/L but for water, which is pure. Every method's barrier is along the path whose top is the lowest found by ωB97M-V, though it may start from a minimum beside that path, and every method's highest free energy is on that same path, which needn't be the lowest by the other methods. These calculations missed their check against measurements. ωB97M-V's barriers are 13 kJ/mol (17%) off on average for molecules in water, and order 49 of 53 clearly different pairs rightly, but its differences are about as far off as the measured ones are large. Against films' etch rates it's 27 kJ/mol (30%) off for Si, Ge and their compounds, and 44 (54%) too low for metals' oxides. It orders only 24 of 35 clear pairs of films rightly, and wrongly makes nitride faster than silica in dilute HF, and Ge slower than Si in H₂O₂.", "A metal starts with at most four neighbours here, fewer than it has in many solids, and so may react far more easily than its film. Its levels include its uptake of water, which is taken to be fast, so they aren't like for like with a nonmetal's. It can take up only the case's own few waters, which it shares with any second metal, so it may still have too few."], "members": [{"member": "[Al(OH)₃–NH₂]⁻", "note": "Binding first.", "ωB97M-V": 42.8, "PBE0-D3(BJ)": 39.3, "r²SCAN-D4": 40.1, "LC-ωPBE-D3(BJ)": 42.8, "CCSD(T)": 43.7, "ωB97M-V in C-PCM": 43.1}, {"member": "[Ga(OH)₃–NH₂]⁻", "note": "Binding first.", "ωB97M-V": 30.9, "PBE0-D3(BJ)": 27.1, "r²SCAN-D4": 29.7, "LC-ωPBE-D3(BJ)": 29.2, "ωB97M-V in C-PCM": 35.1}, {"member": "[In(OH)₃–NH₂]⁻", "note": "Binding first.", "ωB97M-V": 34.8, "PBE0-D3(BJ)": 34.0, "r²SCAN-D4": 36.2, "LC-ωPBE-D3(BJ)": 36.4, "ωB97M-V in C-PCM": 35.0}], "agreement": {"margin": 4.0, "all methods": {"on_each_member's_sign": {"agree": 3, "disagree": 0}, "on_each_pair's_order": {"agree": 1, "disagree": 0, "too_close_to_tell": 2}}, "PBE0-D3(BJ) against ωB97M-V": {"on_each_member's_sign": {"agree": 3, "disagree": 0}, "on_each_pair's_order": {"agree": 2, "disagree": 0, "too_close_to_tell": 1}, "mean_difference": -2.7, "mean_absolute_difference_as_percent_of_the_mean_size": 7.5, "mean_absolute_difference_in_changes_between_members_as_percent_of_their_mean_size": 25.2}, "r²SCAN-D4 against ωB97M-V": {"on_each_member's_sign": {"agree": 3, "disagree": 0}, "on_each_pair's_order": {"agree": 1, "disagree": 0, "too_close_to_tell": 2}, "mean_difference": -0.833, "mean_absolute_difference_as_percent_of_the_mean_size": 4.9, "mean_absolute_difference_in_changes_between_members_as_percent_of_their_mean_size": 34.5}, "LC-ωPBE-D3(BJ) against ωB97M-V": {"on_each_member's_sign": {"agree": 3, "disagree": 0}, "on_each_pair's_order": {"agree": 2, "disagree": 0, "too_close_to_tell": 1}, "mean_difference": -0.0333, "mean_absolute_difference_as_percent_of_the_mean_size": 3.0, "mean_absolute_difference_in_changes_between_members_as_percent_of_their_mean_size": 27.7}, "ωB97M-V in C-PCM against ωB97M-V": {"on_each_member's_sign": {"agree": 3, "disagree": 0}, "on_each_pair's_order": {"agree": 2, "disagree": 0, "too_close_to_tell": 1}, "mean_difference": 1.57, "mean_absolute_difference_as_percent_of_the_mean_size": 4.3, "mean_absolute_difference_in_changes_between_members_as_percent_of_their_mean_size": 33.6}}}, {"quantity": "the path's highest free energy above the separate reactants at 25 °C, in kJ/mol", "methods_and_checks": ["Each cluster is a free molecule, whose name gives the bond that breaks after a dash, or as atoms 1 and 2 of its SMILES, and one step's rate isn't a film's etch rate. The functionals' values are def2-TZVPD single points by PySCF 2.15.1, in SMD water unless another continuum is named, on B3LYP-D4's structures, which a learned potential proposed, and with B3LYP-D4's vibrations. Any CCSD(T) is Psi4 1.11's DLPNO, with MP2's correction to the basis limit and ωB97M-V's solvation. The separate reactants are the cluster alone, and the etchant with its waters, each at 1 mol/L but for water, which is pure. Every method's barrier is along the path whose top is the lowest found by ωB97M-V, though it may start from a minimum beside that path, and every method's highest free energy is on that same path, which needn't be the lowest by the other methods. These calculations missed their check against measurements. ωB97M-V's barriers are 13 kJ/mol (17%) off on average for molecules in water, and order 49 of 53 clearly different pairs rightly, but its differences are about as far off as the measured ones are large. Against films' etch rates it's 27 kJ/mol (30%) off for Si, Ge and their compounds, and 44 (54%) too low for metals' oxides. It orders only 24 of 35 clear pairs of films rightly, and wrongly makes nitride faster than silica in dilute HF, and Ge slower than Si in H₂O₂.", "A metal starts with at most four neighbours here, fewer than it has in many solids, and so may react far more easily than its film. Its levels include its uptake of water, which is taken to be fast, so they aren't like for like with a nonmetal's. It can take up only the case's own few waters, which it shares with any second metal, so it may still have too few."], "members": [{"member": "[Al(OH)₃–NH₂]⁻", "ωB97M-V": -12.2, "PBE0-D3(BJ)": -17.5, "r²SCAN-D4": -30.0, "LC-ωPBE-D3(BJ)": -13.3, "CCSD(T)": -4.1, "ωB97M-V in C-PCM": -14.3}, {"member": "[Ga(OH)₃–NH₂]⁻", "ωB97M-V": -6.3, "PBE0-D3(BJ)": -11.8, "r²SCAN-D4": -24.3, "LC-ωPBE-D3(BJ)": -6.4, "ωB97M-V in C-PCM": -8.8}, {"member": "[In(OH)₃–NH₂]⁻", "ωB97M-V": -27.9, "PBE0-D3(BJ)": -30.1, "r²SCAN-D4": -44.1, "LC-ωPBE-D3(BJ)": -26.3, "ωB97M-V in C-PCM": -32.1}], "agreement": {"margin": 4.0, "all methods": {"on_each_member's_sign": {"agree": 3, "disagree": 0}, "on_each_pair's_order": {"agree": 3, "disagree": 0}}, "PBE0-D3(BJ) against ωB97M-V": {"on_each_member's_sign": {"agree": 3, "disagree": 0}, "on_each_pair's_order": {"agree": 3, "disagree": 0}, "mean_difference": -4.33, "mean_absolute_difference_as_percent_of_the_mean_size": 28.0, "mean_absolute_difference_in_changes_between_members_as_percent_of_their_mean_size": 15.3}, "r²SCAN-D4 against ωB97M-V": {"on_each_member's_sign": {"agree": 3, "disagree": 0}, "on_each_pair's_order": {"agree": 3, "disagree": 0}, "mean_difference": -17.3, "mean_absolute_difference_as_percent_of_the_mean_size": 112.1, "mean_absolute_difference_in_changes_between_members_as_percent_of_their_mean_size": 8.3}, "LC-ωPBE-D3(BJ) against ωB97M-V": {"on_each_member's_sign": {"agree": 3, "disagree": 0}, "on_each_pair's_order": {"agree": 3, "disagree": 0}, "mean_difference": 0.133, "mean_absolute_difference_as_percent_of_the_mean_size": 6.0, "mean_absolute_difference_in_changes_between_members_as_percent_of_their_mean_size": 12.5}, "ωB97M-V in C-PCM against ωB97M-V": {"on_each_member's_sign": {"agree": 3, "disagree": 0}, "on_each_pair's_order": {"agree": 3, "disagree": 0}, "mean_difference": -2.93, "mean_absolute_difference_as_percent_of_the_mean_size": 19.0, "mean_absolute_difference_in_changes_between_members_as_percent_of_their_mean_size": 9.7}}}, {"quantity": "the free energy of the whole reaction with the neutral reagent, between separate molecules with no explicit water at 25 °C, in kJ/mol", "methods_and_checks": ["Each cluster is a free molecule, whose name gives the bond that breaks after a dash, or as atoms 1 and 2 of its SMILES, and one step's rate isn't a film's etch rate. The functionals' values are def2-TZVPD single points by PySCF 2.15.1, in SMD water unless another continuum is named, on B3LYP-D4's structures, which a learned potential proposed, and with B3LYP-D4's vibrations. Any CCSD(T) is Psi4 1.11's DLPNO, with MP2's correction to the basis limit and ωB97M-V's solvation. The separate reactants are the cluster alone, and the etchant with its waters, each at 1 mol/L but for water, which is pure.", "Against eight measured equilibria, ωB97M-V's net reactions are 28 kJ/mol (109%) too favourable for the four in which HF replaces a borate's OH, and 6 (47%) off on average for the rest."], "members": [{"member": "[Al(OH)₃–NH₂]⁻", "ωB97M-V": -69.7, "PBE0-D3(BJ)": -66.9, "r²SCAN-D4": -73.4, "LC-ωPBE-D3(BJ)": -67.3, "CCSD(T)": -70.2, "ωB97M-V in C-PCM": -72.7}, {"member": "[Ga(OH)₃–NH₂]⁻", "ωB97M-V": -47.1, "PBE0-D3(BJ)": -44.6, "r²SCAN-D4": -51.4, "LC-ωPBE-D3(BJ)": -45.2, "CCSD(T)": -46.6, "ωB97M-V in C-PCM": -50.2}, {"member": "[In(OH)₃–NH₂]⁻", "ωB97M-V": -44.3, "PBE0-D3(BJ)": -42.3, "r²SCAN-D4": -49.4, "LC-ωPBE-D3(BJ)": -44.4, "CCSD(T)": -44.4, "ωB97M-V in C-PCM": -44.7}], "agreement": {"margin": 4.0, "all methods": {"on_each_member's_sign": {"agree": 3, "disagree": 0}, "on_each_pair's_order": {"agree": 2, "disagree": 0, "too_close_to_tell": 1}}, "PBE0-D3(BJ) against ωB97M-V": {"on_each_member's_sign": {"agree": 3, "disagree": 0}, "on_each_pair's_order": {"agree": 2, "disagree": 0, "too_close_to_tell": 1}, "mean_difference": 2.43, "mean_absolute_difference_as_percent_of_the_mean_size": 4.5, "mean_absolute_difference_in_changes_between_members_as_percent_of_their_mean_size": 3.1}, "r²SCAN-D4 against ωB97M-V": {"on_each_member's_sign": {"agree": 3, "disagree": 0}, "on_each_pair's_order": {"agree": 2, "disagree": 0, "too_close_to_tell": 1}, "mean_difference": -4.37, "mean_absolute_difference_as_percent_of_the_mean_size": 8.1, "mean_absolute_difference_in_changes_between_members_as_percent_of_their_mean_size": 5.5}, "LC-ωPBE-D3(BJ) against ωB97M-V": {"on_each_member's_sign": {"agree": 3, "disagree": 0}, "on_each_pair's_order": {"agree": 2, "disagree": 0, "too_close_to_tell": 1}, "mean_difference": 1.4, "mean_absolute_difference_as_percent_of_the_mean_size": 2.7, "mean_absolute_difference_in_changes_between_members_as_percent_of_their_mean_size": 9.8}, "CCSD(T) against ωB97M-V": {"on_each_member's_sign": {"agree": 3, "disagree": 0}, "on_each_pair's_order": {"agree": 2, "disagree": 0, "too_close_to_tell": 1}, "mean_difference": -0.0333, "mean_absolute_difference_as_percent_of_the_mean_size": 0.7, "mean_absolute_difference_in_changes_between_members_as_percent_of_their_mean_size": 3.9}, "ωB97M-V in C-PCM against ωB97M-V": {"on_each_member's_sign": {"agree": 3, "disagree": 0}, "on_each_pair's_order": {"agree": 2, "disagree": 0, "too_close_to_tell": 1}, "mean_difference": -2.17, "mean_absolute_difference_as_percent_of_the_mean_size": 4.0, "mean_absolute_difference_in_changes_between_members_as_percent_of_their_mean_size": 10.6}}}]}